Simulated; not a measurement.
{"formula": "Tb", "space_group": "P6_3/mmc", "property": "relaxed structure and ground state", "method": {"name": "r²SCAN+D4", "program": "our DFT code", "in_general": "The crystal is relaxed with density functional theory in our DFT code, a plane-wave PAW code, using r²SCAN+D4, with spin. That is r²SCAN, a meta-GGA functional, with the D4 correction for dispersion forces. DFT starts from a learned potential's guess (PET-MAD or PET-OMat) where that lies near the starting structure, and from the starting structure too where the guess goes far. A few collinear magnetic orders are tried wherever a moment survives, and the relaxation keeps the starting symmetry unless such an order lowers it. All this is at 0 K, for perfectly ordered crystals, without zero-point energy, spin–orbit coupling or a Hubbard U. D4 adds an attraction between pairs of atoms, whose strength goes by their elements, their numbers of neighbours and their estimated charges, and a term for triples. For many elements the pairs' strength can change abruptly with the number of neighbours, which put steps of up to 40 meV per atom in the energies of their measured crystals as we scaled the cells. Such steps turned up with Be, Na, Mg, K, Ca, Cr, Mn, Fe, Co, Ni, Rb, Sr, Tc, Ru, Pd, In, Sn, Cs, Ba, Eu, Re, Os, Tl and Pb, though seldom with some of them. Smaller ones, of up to about 7 meV per atom, also turned up with some of the other elements, most often Mo and W.", "caveats": ["The steps are smaller in alloys. The energy above competing phases mostly cancels these steps. A frozen 4f shell overstates the lanthanides' contraction. In our r²SCAN tests against measured cells, insulators' volumes were typically 2% too large with Pr or Nd and 1 to 2% too small with Dy to Tm, against 0.5% too large with Y, La or Lu.", "Our PAW files hold the 4f electrons of Tb in the core, as those of a trivalent ion, so its 4f moments and levels are left out unless a method treats that shell by name."]}, "notes": ["Tb is calculated as trivalent, with its 4f electrons held in the core, so their moment and levels are left out. Its PAW file is pslibrary's, regenerated by Quantum ESPRESSO 7.5's atomic code with an added f projector that was set by agreement with VASP."], "caution": "Some of these results are doubtful; see the notes after them.", "values": {"volume_Å3_per_atom": 32.42, "density_g_per_cm3": 8.14, "formation_energy_eV_per_atom": 0.0, "band_gap_eV": 0.0, "magnetic_order_without_4f_moments": "antiferromagnetic", "net_spin_moment_without_4f_moments_μB_per_formula_unit": 0.0, "largest_atomic_spin_moment_without_4f_moments_μB": 0.22}, "structure": {"cell": {"a": 3.623, "c": 5.704}, "sites": [["Tb", "2c", "1/3", "2/3", 0.25]], "relaxed_in": "r²SCAN+D4", "starting_structure": "a measured one from the Crystallography Open Database", "before_relaxation": {"space_group": "P6_3/mmc", "cell": {"a": 3.601, "c": 5.694}, "sites": [["Tb", "2c", "1/3", "2/3", 0.25]]}}, "measured": ["Measured at an unlisted temperature: a = 3.601 Å and c = 5.694 Å (Spedding et al., Acta Crystallographica, 1956; COD 9010992). The relaxed volume is 1.4% larger."], "notes_on_the_results": {"notes": ["Relaxed Tb: space group P6_3/mmc, 2 atoms in the primitive cell, 32.42 Å³ per atom, 8.14 g/cm³", "Neighbours: Tb has 12 Tb (6 at 3.54 and 6 at 3.62 Å) [anticuboctahedron].", "Formation energy: 0.000 eV per atom, from hcp Tb (space group P6_3/mmc, with weak antiferromagnetic 5d moments in r²SCAN+D4).", "Holding 4f in the core leaves false steps in formation energy. Beyond La's own error against measurement, our sesquioxides in plain r²SCAN are bound too weakly by 0.4 eV for each Pr, 0.25 for Nd and 0.1 for Sm, and too strongly for Dy, Ho and Tm. The steps are smaller in alloys. The energy above competing phases mostly cancels these steps. A frozen 4f shell overstates the lanthanides' contraction. In our r²SCAN tests against measured cells, insulators' volumes were typically 2% too large with Pr or Nd and 1 to 2% too small with Dy to Tm, against 0.5% too large with Y, La or Lu.", "Magnetism: undecided, since the lowest states are too close to rank with confidence. One has a net moment of 0.6 μB per formula unit, and the results here are for another, which is antiferromagnetic, with no net moment. Spins are opposed in half of the Tb–Tb pairs at 3.54 Å and in none at 3.62 Å. The spins form (001) layers 2.9 Å apart, two up and two down. The moments within atomic spheres, whose radii are about 0.4 of each atom's shortest bond and so grow with it, are Tb ±0.22 μB. DFT often gives a metal weak moments that the real one lacks, so these may not be real. Tb's 4f moment is left out, since its 4f electrons are held in the core.", "This is the lowest state found from seven collinear starts. On the structure relaxed from parallel spins, rougher runs with fewer k-points give the states these energies in meV per Tb, by the share of Tb–Tb pairs that are opposed: this order (half at 3.56 Å), −0.5; parallel (0.3 μB on Tb), 0; no moments, +20. With each relaxed and with the full k-points, this state lies 2.0 meV per Tb below parallel spins.", "Band gap (r²SCAN+D4): none, so it is a metal. The density of states at the Fermi level, averaged over about 0.1 eV, is 1.19 per eV per atom."], "on_the_method": {"caveats": ["Holding 4f in the core leaves false steps in formation energy. Beyond La's own error against measurement, our sesquioxides in plain r²SCAN are bound too weakly by 0.4 eV for each Pr, 0.25 for Nd and 0.1 for Sm, and too strongly for Dy, Ho and Tm."]}}, "run_times": {"this_calculation": ["Our DFT code, r²SCAN+D4 single point (2 atoms, 196 k-points, spin-polarised): 7 s on 4 vCPUs (Intel Xeon).", "Our DFT code, r²SCAN+D4 single point, 14 runs: from 1 s (2 atoms, 1,152 k-points, light settings) to 3.3 min (4 atoms, 576 k-points, spin-polarised, light settings) on 16 vCPUs (Intel Xeon), summing to 9.6 min.", "Our DFT code, r²SCAN+D4 relaxation, 9 runs (spin-polarised): from 21 s (4 atoms, 400 k-points, 4 steps) to 2.4 min (4 atoms, 1,944 k-points, 6 steps) on 16 vCPUs (Intel Xeon), summing to 9.3 min.", "Our DFT code, r²SCAN+D4 single point with band energies, 3 runs (4 atoms, 1,944 k-points, bands at 182 k-points, spin-polarised): 24 to 78 s each on 16 vCPUs (Intel Xeon), summing to 2.5 min.", "Together these used 5.7 vCPU-hours."]}}